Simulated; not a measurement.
{"formula": "Eu2MnSi2O7", "space_group": "P-42_1m", "property": "band gap", "method": {"name": "HSE06, without phonons or spin–orbit coupling", "program": "our DFT code", "known_error": "In our tests on three rock-salt chalcogenides of divalent europium, HSE06's gap was 1 to 1.5 eV narrower than the measured one, and we have no test on its other compounds."}, "notes": ["With divalent europium this gap depends on the code: VASP's is usually about 0.3 eV narrower than our DFT code's.", "HSE06 can hold up moments and open a false gap in a compound that is really a metal, as many with one d electron or a mixed valence are.", "HSE06 with spin–orbit coupling isn't set up here for magnets.", "The remaining notes are on the crystal's structure and ground state.", "r²SCAN can make the volume of a compound of divalent Eu 5% too small.", "r²SCAN puts europium's filled 4f states too high, so the real gap may be much wider than r²SCAN's.", "r²SCAN+U can choose the wrong magnetic order, or give one to a crystal that really has none."], "caution": "The crystal's structure or ground state is in some doubt; see the notes after the results.", "values": {"band_gap_eV": 2.14, "gap_type": "direct", "valence_top_at": "Γ", "conduction_bottom_at": "Γ", "least_direct_gap_eV": 2.14, "band_gap_with_spin_orbit_eV": null, "sizes_of_the_largest_moments_within_atomic_spheres_μB": {"Eu": 6.81, "Mn": 4.06}}, "measured": ["Measured: ordered moment 7.3 μB (for Eu, 3 K, neutron powder diffraction).", "Measured: ordered moment 5 μB (for Mn, 3 K, neutron powder diffraction)."], "structure": {"cell": {"a": 8.128, "c": 5.141}, "sites": [["Eu", "4e", 0.1656, 0.6656, 0.4934], ["Mn", "2a", 0, 0, 0], ["Si", "4e", 0.3628, 0.8628, 0.0611], ["O", "2c", 0, 0.5, 0.8363], ["O", "4e", 0.3589, 0.8589, 0.7495], ["O", "8f", 0.0784, 0.1958, 0.79]], "relaxed_in": "r²SCAN+U (U = 1.7 eV on Mn)", "starting_structure": "a measured one from the Crystallography Open Database"}, "ground_state": {"method": "r²SCAN+U", "program": "our DFT code", "energy_above_hull_meV_per_atom": 0, "band_gap_eV": 0.11, "magnetic_order": "ferrimagnetic"}, "notes_on_the_results": {"notes": ["Both edges belong to the majority spin.", "The valence bands are as high at Z, to within 0.01 eV.", "The remaining notes are on the crystal's structure and ground state.", "The lowest calculated mixture of competing phases rests on the fitted energy of Mn, with which that metal's compounds are usually off by 0.1 eV for each of its atoms, and seldom by over 0.3. Alloys and other metal-rich compounds of Mn are left out in r²SCAN+U, and one of them might lower the mixture.", "Going by its formulas, the lowest mixture of competing phases holds more trivalent Eu than the crystal does. r²SCAN binds that ion too weakly, and so puts the crystal too low against that mixture."]}, "run_times": {"this_property": ["Our DFT code, HSE06 single point with band energies, 2 runs (24 atoms, 36 k-points, spin-polarised): 91 s (bands at 4 k-points) and 2.2 min (bands at 5 k-points) on 16 vCPUs (AMD EPYC)."]}}